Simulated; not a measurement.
{"formula": "Cs2ZnPH", "space_group": "P2_1/m", "property": "electric field gradients and quadrupole couplings", "method": {"name": "r²SCAN+rVV10", "program": "dft", "known_error": "In our tests on 74 crystals, 83 quadrupole couplings of various elements lay typically 10% from the measured ones, and within 25% four times in five, though small ones can be far off."}, "notes": ["The gradients are for atoms at rest. Vzz is the tensor's principal value of largest size. A coupling is the size of eQVzz/h, for the isotope's tabulated quadrupole moment Q (Stone, IAEA, INDC(NDS)-0833, 2021). A site's number counts its element's sites in the structure's order.", "Our tests had no ²H.", "The remaining notes are on the crystal's structure and ground state.", "The gap in r²SCAN+rVV10 is typically 20 to 30% too narrow, by our tests."], "caution": "Some of these results are doubtful; see the notes after them.", "structure": {"cell": {"a": 7.448, "b": 4.078, "c": 10.261, "beta": 110.11}, "sites": [["Cs", "2e", 0.1833, 0.25, 0.4076], ["Cs", "2e", 0.2124, 0.25, 0.9441], ["Zn", "2e", 0.5342, 0.25, 0.7531], ["P", "2e", 0.624, 0.25, 0.2825], ["H", "2e", 0.776, 0.25, 0.8169]], "relaxed_in": "r²SCAN+rVV10", "starting_structure": "a calculated one from the Alexandria database"}, "values": {"sites": {"Cs1": {"Vzz_1e21_V_per_m2": 7.61, "asymmetry": 0.17, "isotope": "133Cs", "quadrupole_coupling_size_MHz": 0.631, "highest_NQR_line_MHz": 0.135}, "Cs2": {"Vzz_1e21_V_per_m2": -8.13, "asymmetry": 0.87, "isotope": "133Cs", "quadrupole_coupling_size_MHz": 0.674, "highest_NQR_line_MHz": 0.133}, "Zn": {"Vzz_1e21_V_per_m2": 15.9, "asymmetry": 0.29, "Vzz_axis": "along c", "isotope": "67Zn", "quadrupole_coupling_size_MHz": 46.8, "highest_NQR_line_MHz": 13.8}, "P": {"Vzz_1e21_V_per_m2": 2.37, "asymmetry": 0.25}, "H": {"Vzz_1e21_V_per_m2": 0.57, "asymmetry": 0.14, "isotope": "2H", "quadrupole_coupling_size_MHz": 0.039, "highest_NQR_line_MHz": 0.031}}}, "ground_state": {"method": "r²SCAN+rVV10", "program": "dft", "energy_above_hull_meV_per_atom": 28, "magnetic_order": "none"}, "notes_on_the_results": {"notes": ["Where the asymmetry is near 1, Vzz's sign and axis say little."]}, "run_times": {"this_property": ["r²SCAN+rVV10 single point with electric field gradients (10 atoms, 140 k-points): 4 s on 16 vCPUs (AMD EPYC)."]}}